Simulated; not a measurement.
{"formula": "Ta2.625Ru0.375N5", "space_group": "Cmcm", "property": "random alloy", "of": {"alloy": "(Ta1-xRux)3N5", "x": 0.125}, "method": {"name": "r²SCAN on a special quasirandom cell of 64 atoms, at 0 K and without the entropy of mixing; the gap is HSE06's without spin–orbit coupling, from that cell's highest filled level to its lowest empty one", "program": "The DFT code, and icet 4.0 for the arrangement", "known_error": "In our one test on a magnet of a 4d or 5d metal HSE06's gap was about 2 eV wider than the measured one, and in 44 magnetic insulators of 3d metals it missed by 0.7 eV on average."}, "notes": ["The gap is that of one small arrangement, whose outermost levels may lie on a few atoms, so it can differ in a larger cell.", "In our tests two codes' mixing energies differed by up to 1.3 meV per atom, which here would be 0.03 eV in the interaction parameter.", "Without a U, r²SCAN's gap in a compound with moments on an open d shell can be several times too narrow, or missing.", "HSE06 can hold up the moments of an open d shell, and open a false gap in a compound that is really a metal, or make a real gap far too wide.", "Spin–orbit coupling is left out, though it is strong on Ru, and can change or remove the moments, and with them the order and any gap.", "The cell holds only 3 Ru atoms, so it is a rough stand-in for a random alloy.", "The distances are means over each shared site's 6 nearest atoms.", "Ru could take 2 kinds of site, and which it prefers wasn't sought.", "The formation energy is relative to bcc Ta, hcp Ru and N₂ molecules."], "caution": "Some of these results are doubtful; see the notes after them.", "values": {"band_gap_eV": 1.02, "mixing_energy_meV_per_atom": 62.0, "interaction_parameter_eV_per_shared_site": 1.512, "formation_energy_eV_per_atom": -0.984, "net_spin_moment_μB_per_atom": 0.05, "mean_sizes_of_spin_moments_in_atomic_spheres_μB": {"Ru": 0.63}, "density_g_per_cm3": 9.53, "volume_Å3_per_atom": 12.69, "volume_above_vegards_law_percent": 0.3, "mean_nearest_neighbour_distances_Å": {"Ta–N": 2.09, "Ru–N": 2.07}}, "structure": {"cell": {"a": 3.865, "b": 10.214, "c": 10.286}, "sites": [[{"Ta": 0.875, "Ru": 0.125}, "4c", 0, 0.1973, 0.25], [{"Ta": 0.875, "Ru": 0.125}, "8f", 0, 0.1327, 0.562], ["N", "4c", 0, 0.7636, 0.25], ["N", "8f", 0, 0.0465, 0.1193], ["N", "8f", 0, 0.3082, 0.0744]], "relaxed_in": "r²SCAN", "starting_structure": "one between the relaxed Ta3N5 and Ru3N5, both begun in the structure of Ta3N5, which is a measured one from the Crystallography Open Database"}, "ground_state": {"method": "r²SCAN", "program": "dft", "energy_above_hull_meV_per_atom": 132}, "notes_on_the_results": {"notes": ["Among measured and predicted phases the hull is of Ta3N5 (Cmcm), solid N2 (Pa-3) and Ru, and lies 70 meV per atom below the end members in this structure, from which the mixing energy is taken.", "Neither end member was found to have moments, and the cell was started with parallel spins on Ru. Another cell, which was started without spin, gave a mixing energy of 67.3 meV per atom, at x = 0.125. No other start was tried, so a lower state may exist.", "Of its spins, 1 of the 3 on Ru ended against the net moment, and 1 of the 3 on Ru had turned over.", "The structure is the supercell's average, in Ta3N5's symmetry, and the atoms lie up to 0.16 Å from its sites. A learned potential took the relaxation's first steps, and DFT finished it."]}, "run_times": {"this_property": ["r²SCAN single point, 3 runs (16 atoms): from 6 s (30 k-points) to 12 s (180 k-points) on 4 vCPUs (Intel Xeon), summing to 26 s.", "r²SCAN relaxation (16 atoms, 48 k-points, 7 steps): 10 s on 4 vCPUs (AMD EPYC 9R45).", "r²SCAN single point with band energies, 3 runs (16 atoms, 48 k-points): from 4 s (bands at 7 k-points) to 9 s (bands at 82 k-points) on 4 vCPUs, summing to 19 s.", "r²SCAN+SOC single point with band energies (16 atoms, 30 k-points, bands at 13 k-points): 34 s on 4 vCPUs (Intel Xeon Platinum 8488C).", "The learned potential PET-MAD, first guess at the structure, which DFT may not use (16 atoms): 11 s on 4 vCPUs (Intel Xeon).", "r²SCAN single point, 4 runs (16 atoms): from 6 s (180 k-points, light settings) to 10 s (80 k-points, spin-polarised) on 4 vCPUs (AMD EPYC), summing to 31 s.", "r²SCAN single point, 14 runs: from 5 s (16 atoms, 180 k-points, spin-polarised, light settings) to 4.0 min (64 atoms, 120 k-points, spin-polarised) on 16 vCPUs, summing to 9.0 min.", "r²SCAN relaxation, 6 runs: from 4 s (16 atoms, 80 k-points, 5 steps) to 4.6 min (64 atoms, 60 k-points, spin-polarised, 7 steps) on 16 vCPUs, summing to 9.6 min.", "r²SCAN single point with band energies, 3 runs: from 8 s (16 atoms, 288 k-points, bands at 240 k-points) to 17 min (64 atoms, 120 k-points, bands at 146 k-points, spin-polarised) on 16 vCPUs, summing to 32 min.", "The learned potential PET-OMat, relaxations of the shaken end members, with the choice of their supercell (64 atoms): 27 s on 4 vCPUs (AMD EPYC).", "icet and the learned potential PET-OMat, search for a special quasirandom structure, and its relaxation to start DFT from (64 atoms): 32 s on 4 vCPUs (AMD EPYC).", "r²SCAN relaxation, unconverged (64 atoms, 60 k-points, 7 steps): 2.7 min on 16 vCPUs (AMD EPYC).", "HSE06 single point with band energies (64 atoms, 8 k-points, bands at 4 k-points, spin-polarised): 2.5 min on 32 vCPUs (AMD EPYC).", "Together these used 16 vCPU-hours.", "Of these, the runs added for a random alloy's supercell (methods run: r²SCAN, a learned potential, HSE06) used 16 vCPU-hours.", "A calculation may also rest on runs that weren't added for it.", "Its runs, timed or not, include those on its pure end members."]}}